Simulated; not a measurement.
{"formula": "Zr4InAl", "space_group": "C2/m", "property": "relaxed structure and formation energy", "method": {"name": "r²SCAN", "program": "dft", "known_error": "On alloys and other crystals with few anions or none in our tests, it missed measured formation enthalpies by 0.05 eV per atom and volumes by 1.5% on average. Its competing phases and elements may have used any of our builds. Put on one zero, their energies agreed within 0.13 meV per atom in nine of ten, but about one magnetic run in fifty ended in another state."}, "notes": ["The hull is built from a list of measured and predicted phases of these elements, in the same method. Most of those were relaxed by a learned potential and then loosely by DFT, which in a few left the potential's cell as it was.", "In our tests the cohesive energies of 22 transition metals missed by 0.4 eV per atom on average, and a compound carries its elements' errors in proportion.", "The states at the Fermi level are averaged over about 0.1 eV.", "A label such as Zr1 counts that element's sites, in the structure's order.", "The formation energy is relative to ω-Zr (lower in r²SCAN than its usual form), tetragonal In and fcc Al.", "Our list of phases has no other structure of this formula, so none was compared."], "structure": {"cell": {"a": 10.572, "b": 3.278, "c": 8.106, "beta": 112.49}, "sites": [["Zr", "4i", 0.3368, 0, 0.1758], ["Zr", "4i", 0.3396, 0, 0.6628], ["In", "2a", 0, 0, 0], ["Al", "2c", 0, 0, 0.5]], "relaxed_in": "r²SCAN", "before_relaxation": {"source": "a calculated one from the Alexandria database", "space_group": "C2/m", "cell": {"a": 10.561, "b": 3.277, "c": 8.156, "beta": 112.64}, "sites": [["Zr", "4i", 0.3358, 0, 0.1756], ["Zr", "4i", 0.339, 0, 0.6623], ["In", "2a", 0, 0, 0], ["Al", "2c", 0, 0, 0.5]]}}, "values": {"formation_energy_eV_per_atom": -0.314, "energy_above_hull_meV_per_atom": 76, "cohesive_energy_eV_per_atom": 5.11, "band_gap_eV": 0.0, "states_at_fermi_level_per_eV_per_atom": 0.57, "unenhanced_sommerfeld_coefficient_mJ_per_K2_per_mol_of_atoms": 1.34, "density_g_per_cm3": 6.48, "volume_Å3_per_atom": 21.63, "magnetic_order": "none", "dimensions_of_bonding": 3, "is_polar": false, "nearest_neighbours_Å": {"Zr–Al": 3.0, "Zr–In": 3.08}, "neighbours": {"Zr1": "2 Al at 3.02 Å, 3 In (2 at 3.09 and 1 at 3.29 Å) and 7 Zr at 3.12 to 3.28 Å [cuboctahedron]", "Zr2": "3 Al (2 at 3.00 and 1 at 3.32 Å), 7 Zr at 3.07 to 3.28 Å and 2 In at 3.08 Å [cuboctahedron]", "In": "10 Zr (4 at 3.08, 4 at 3.09 and 2 at 3.29 Å) and 2 In at 3.28 Å [cuboctahedron]", "Al": "10 Zr (4 at 3.00, 4 at 3.02 and 2 at 3.32 Å) and 2 Al at 3.28 Å [cuboctahedron]"}, "lowest_mixture_of_other_formulas": [{"formula": "Zr3In", "space_group": "Pm-3m", "share_of_atoms": 0.5, "formation_energy_eV_per_atom": -0.298, "structure_is_from": "the Materials Project"}, {"formula": "Zr4Al3", "space_group": "P6/mmm", "share_of_atoms": 0.389, "formation_energy_eV_per_atom": -0.512, "structure_is_from": "the Materials Project"}, {"formula": "Zr5In3", "space_group": "I4/mcm", "share_of_atoms": 0.111, "formation_energy_eV_per_atom": -0.375, "structure_is_by_analogy": true}], "energy_above_that_mixture_meV_per_atom": 76}, "notes_on_the_results": {"notes": ["DFT reaches this structure both by itself and after a learned potential has taken the relaxation's first steps. No distortion of lower symmetry was looked for, except any that an order of spins or orbitals brings, so the crystal may be unstable against one.", "No lower state came from starting with parallel spins."]}, "run_times": {"relaxation_and_ground_state": ["The learned potential PET-MAD, first guess at the structure, which DFT may not use (6 atoms): 12 s on 4 vCPUs (AMD EPYC).", "r²SCAN single point, 9 runs (6 atoms): from 6 s (240 k-points, light settings) to 16 s (288 k-points, spin-polarised, light settings) on 4 vCPUs, summing to 1.8 min.", "r²SCAN single point (6 atoms, 800 k-points): 10 s on 16 vCPUs (AMD EPYC).", "r²SCAN relaxation, 4 runs (6 atoms): from 7 s (288 k-points, 6 steps) to 45 s (800 k-points, 15 steps) on 16 vCPUs (AMD EPYC), summing to 74 s.", "r²SCAN relaxation (6 atoms, 120 k-points, 4 steps): 6 s on 4 vCPUs (AMD EPYC).", "r²SCAN single point with band energies (6 atoms, 400 k-points, bands at 482 k-points): 13 s on 16 vCPUs (Intel Xeon).", "Together these used 34 vCPU-minutes."]}}